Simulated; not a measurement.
{"formula": "Cs2VBr5", "space_group": "I4mm", "property": "magnetic ground state among collinear orders", "method": {"name": "r²SCAN+U+rVV10 (U = 1 eV on V)", "program": "dft", "known_error": "On oxides and halides with a U in our tests, it told rightly whether a magnet has a net moment or is an antiferromagnet in 158 of 184, missed measured ordered moments by 0.3 μB on average, and gave an order to 10 of 11 that really have none. Its competing phases and elements may have used any of our builds. Put on one zero, their energies agreed within 0.13 meV per atom in nine of ten, but about one magnetic run in fifty ended in another state."}, "notes": ["The moments are spins alone, and a site's is that within a sphere whose radius is about 0.4 of its atom's shortest bond.", "In our tests on five chlorides and bromides, the gap in r²SCAN with a U was up to 1.5 eV too narrow."], "caution": "Some of these results are doubtful; see the notes after them.", "values": {"magnetic_order": "ferromagnetic", "kind_of_order_is_decided_in_this_method": false, "net_moment_μB_per_formula_unit": 2.0, "magnetisation_T": 0.077, "site_moments_μB": {"V": 1.77}, "list_of_orders": [{"order": "parallel spins", "energy_meV_per_magnetic_atom": 0}, {"order": "spins opposed in half of the V–V pairs at 7.43 Å", "energy_meV_per_magnetic_atom": 0.2}, {"order": "spins opposed in all of the V–V pairs at 7.43 Å", "energy_meV_per_magnetic_atom": 1.0}, {"order": "no moments", "energy_meV_per_magnetic_atom": 1872}]}, "structure": {"cell": {"a": 7.824, "c": 9.928}, "sites": [["Cs", "4b", 0, 0.5, 0], ["V", "2a", 0, 0, 0.2072], ["Br", "2a", 0, 0, 0.9672], ["Br", "8c", 0.224, 0.224, 0.2525]], "relaxed_in": "r²SCAN+U+rVV10 (U = 1 eV on V)", "starting_structure": "a calculated one from the Alexandria database"}, "ground_state": {"method": "r²SCAN+U+rVV10", "program": "dft", "energy_above_hull_meV_per_atom": 66}, "notes_on_the_results": {"notes": ["By their coarse meshes of k-points, the list's energies can be several meV off.", "The magnetic order is undecided, since the lowest states are too close to rank with confidence. One of them has opposed spins and no net moment, and the values are for another. The spins lie 7.4 Å or more apart and hardly couple, so they would be paramagnetic at all but the lowest temperatures.", "This is the lowest state found from four collinear starts. The list's distances and energies, per V, are from rougher runs with fewer k-points, on the structure relaxed from parallel spins. With the full k-points, and relaxed only where that promised a gain, the best other state lies 0.2 meV per V higher. The gap depends on the order: in r²SCAN+U+rVV10 and on the same k-points, another state, with opposed spins and no net moment, has a gap that is 0.07 eV wider.", "The electrons with a U may settle in several states, and this is the lowest that a search found in this cell. The orbitals with a U have less symmetry than the starting structure, and the atoms were free to follow. A run that starts from free atoms' orbitals, with high parallel spins, ends instead in a metal. That lies 44 meV per atom above the lowest state that a search of the orbitals finds, with both on a starting guess that a learned potential had relaxed and DFT hadn't."]}}